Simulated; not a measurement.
{"formula": "RhPt6Cu2", "space_group": "P4_2/mnm", "property": "optical response and colour of a metal", "method": {"name": "r²SCAN", "program": "dft", "known_error": "In our tests on 21 metals, its reflectance near 633 nm missed the measured one by 4 percentage points in the median, but by 19 to 28 in copper, TiN and AuAl₂, and in an earlier test by 38 in VN."}, "notes": ["The spectrum is that of independent particles, without local fields or spin–orbit coupling. The free electrons' damping isn't calculated, but taken as 0.1 eV. The transitions between bands are smeared by 0.1 eV, and their lifetimes, which would smooth peaks and dips, are left out.", "A reflectance is a flat surface's at normal incidence, and the colour is that of its mirror reflection in daylight. They and ε are means over polarisations. The film is free-standing and has that mean ε, and the sunlight is AM1.5G. The sphere is far smaller than the wavelength, and a value for a range is a mean over photon energy.", "r²SCAN puts the filled d bands of Cu too high, so any transitions from them begin too low, in a true metal by some tenths of an eV.", "The lowest plasmon is taken as the first energy at which ε₁ rises through zero with an ε₂ under 2, or under 5 if that zero is sharp."], "structure": {"cell": {"a": 8.219, "c": 3.83}, "sites": [["Rh", "2a", 0, 0, 0], ["Pt", "4f", 0.3386, 0.3386, 0], ["Pt", "8i", 0.0018, 0.6722, 0], ["Cu", "4g", 0.3316, 0.6684, 0]], "relaxed_in": "r²SCAN", "starting_structure": "a calculated one from the Alexandria database"}, "values": {"unscreened_plasma_energy_of_free_electrons_eV": 3.11, "least_unscreened_plasma_energy_over_polarisations_eV": 2.91, "polarisation_of_plasmon_and_onset": "none, as they are those of the mean ε", "lowest_plasmon_eV": null, "interband_onset_eV": null, "reflectance_percent": {"450 nm": 69, "550 nm": 73, "633 nm": 75, "650 nm": 75}, "permittivity_at_633_nm": {"ε1": -21, "ε2": 27}, "interband_ε2": {"0.5 eV": 163, "0.75 eV": 129, "1 eV": 111, "1.25 eV": 66, "1.5 eV": 44, "2 eV": 26, "3 eV": 13, "5 eV": 4.8}, "plasmonic_quality_−ε1/ε2_at_633_nm": 0.77, "colour_CIELAB": {"L*": 88, "a*": 0, "b*": 3, "C*": 3}, "sunlight_absorbed_by_an_opaque_piece_percent": 25, "daylight_through_a_10_nm_film_percent": 15, "width_of_hyperbolic_range_eV": 0.0, "absorption_of_a_small_sphere_in_water_um2_per_um3": {"400 to 700 nm": 11, "700 to 1350 nm": 2.1}, "mean_interband_ε2_from_800_to_2500_nm": 100}, "ground_state": {"method": "r²SCAN", "program": "dft", "energy_above_hull_meV_per_atom": 44, "magnetic_order": "none"}, "notes_on_the_results": {"notes": ["The free electrons' plasma energy is 3.11 eV (3.2 across c and 2.9 along c). The mean ε₁ first rises through zero at 6.57 eV, but with an ε₂ of 3.7 that is too damped to count as a plasmon. With such a loss a zero counts only if its width is under a fifth of its energy, and this one's width is 4.99 eV. The mean ε has no plasmon up to 24 eV.", "The mean ε₂ of the transitions between bands is already over 1 at 0.3 eV, the lowest energy that is looked at, so no onset is given.", "At 633 nm, depending on the polarisation, it reflects 74% across c and 77% along c, a contrast of 3 points.", "The absorption of a small sphere of it in water has no strong, clear peak between 0.5 and 5 eV, but rises to 112 μm² per μm³ by 5 eV. The sphere's plasmon needs ε₁ near −3.5 and a small ε₂.", "From 0.32 eV to 0.87 eV, ε₁ is negative for one polarisation and positive for another, and that is the widest of several such stretches. But to count as hyperbolic it has to be larger in size than ε₂ in both, and no such range is 0.05 eV wide. Within that stretch it comes nearest at 0.80 eV, where ε is −18 + 120i across c and 25 + 156i along c."]}, "run_times": {"this_property": ["r²SCAN single point with independent-particle optics (18 atoms, 224 k-points, 112-point k-mesh for the optics, 316 bands, k·p interpolation between the k-points): 6.0 min on 4 vCPUs (Intel Xeon)."]}}